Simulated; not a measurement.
{"title": "A matched pair for the selective deposition of Si₃N₄: Si₂Cl₆, with no inhibitor, on H-terminated Si and on SiOCH", "precursor": "Si₂Cl₆ [hexachlorodisilane]", "series": ["Selective deposition: each precursor, with no inhibitor, on two surfaces. The first is Si(100)-(2×1), with one H on each dimer atom, and the second is methylated amorphous SiO₂ (a model of SiOCH), with 2.8 Si–CH₃ and 1.4 OH per nm²"], "method": "Plane-wave PAW DFT, on periodic slabs. Learned potentials quenched any glass and proposed the poses and paths, and r²SCAN+rVV10 refined the lowest, so it gives the structures, bond lengths and charges. The other functionals' energies are single points on those structures, with hybrids only where the slab has a gap. A lower pose or path may exist, and only a few sorts of first reaction were searched.", "known_errors": "Such calculations failed our test of whether they predict a measured selectivity. A kinetic rule, which we fixed beforehand, turned their energies into a call of growth on one surface, on the other, or with no selectivity. It was right for 22 of 50 published cases (44%), where always saying “no selectivity” is right for 25. Of the 25 selective cases it got 6 and had 3 backwards, and it called 9 of the other 25 selective. Where all the functionals agreed it was right for 19 of 38. On 24 further cases it got 11, as does that same guess. This tests the slabs, the energies and that rule together, and says nothing of any one energy's accuracy. The simpler comparisons of rates that are given here weren't tested themselves, and neither they nor the methods' agreement should be read as a forecast of whether or where a film grows. Each surface is one small, ideal patch, which is taken to stay as it is. A rate is that of the most reactive site that was found, however scarce, so a face with few such sites can seem as reactive as one with many. Steps, grain boundaries, dirt, later reactions, the precursor's decomposition in the gas and the growth of nuclei are left out, so a ratio of first steps' rates isn't a film's selectivity. This method's transition states missed our check against measurements: r²SCAN+rVV10 put 18 of 19, mostly of small molecules on silicon and metals, lower against the gas than experiments do, and was off by 0.38 eV on average (76% of their mean size, or 3.7 decades in a rate at 250 °C), and rev-vdW-DF2 by 0.30 eV (59%). A second check judged r²SCAN+rVV10's mean errors by pass marks that we fixed beforehand. Its measurements are mostly of small molecules, and its desorptions mostly of weakly bound ones, near 200 K. The 55 free-energy barriers to desorption from metals were 22% off, mostly too high, which passes, but is no better than guessing one value for all (rev-vdW-DF2 was 30% off, mostly too low, and misses). Without Au and Ag r²SCAN+rVV10's error is 32%, which would miss. The 31 on bare oxides and graphite were 18% off, which passes (rev-vdW-DF2 was 29% off, and misses). The 20 prefactors of desorption were 1.5 decades off, mostly too high, which only just passes, but is no better than guessing one value for all. The 16 free-energy barriers to a first reaction on metals were 26% off, mostly too low, which misses (rev-vdW-DF2 was 26% off, mostly too low, and misses). The 14 free-energy barriers to a layer's decomposition on metals were 51% off, mostly too high, which misses, and is no better than guessing one value for all (rev-vdW-DF2 was 50% off, and misses). The worst was four times too high, in a perfect layer that left its fragments no free site, and 3 more layers gave no value. The 10 chances that a precursor reacts at a collision were 4.2 decades off, too high in 8, which misses, and is no better than guessing one value for all (rev-vdW-DF2 was 4.0 decades off, too high in 8, and misses). About half of those references are our estimates from the dose that saturates a face, whereas the calculation is for its best site. The 12 chances that H₂ or CH₄ reacts at a collision with a metal were 1.6 decades off, too high in 12, which passes (rev-vdW-DF2 was 1.0 decades off, too high in 10, and passes). The 43 full layers' densities were 27% off, which misses. On metals the outcome was right for 42 of 43 molecules that react on heating, and 18 of 27 that leave whole, which misses. Another 5 of its slowest cases hadn't ended. No rate was checked for a precursor of Mo, Ru or Hf, on a native oxide, or for any precursor on a layer. Our H-terminated Si(100) is taken to keep all its H, but a dimer's loss of H₂ costs only 2.2 eV on average in r²SCAN+rVV10. So a hot face has some bare dimers, whose reactions are left out, and can outweigh those that are given. The SiOCH slab may not be in its lowest form. ", "definitions": "Energies are electronic ones, in eV, with no zero-point term. A binding energy, a top and a reaction energy count from the surface and the molecule apart, and are negative where they lie lower. A reaction's top is its highest saddle, or what stands in for one, and its products may lie higher still. Its barrier is that top above the whole molecule's bound state, as it's given. No barrier was searched between that state and the gas or a path's start, so the desorption barrier is taken as the binding's size. A reaction's values are those of the site where its path was followed, and its product may lie lower at another. A table of the fastest reaction's rates takes each method's own fastest at each temperature. A star marks what is bound to the surface, and ·H a molecule or ligand that has taken up a hydrogen.", "rates": {"about": "Rates are by transition-state theory, from each named method's energies on r²SCAN+rVV10's structures, with a value for each temperature. The spread is the range of the methods' logarithms. rev-vdW-DF2 and optB88-vdW are close kin, so their agreement shows little. Gases are ideal, with their translation, rigid rotation, symmetry number and spin. Calculated vibrations are r²SCAN+rVV10's harmonic ones, of the whole molecule and of the surface's light atoms that it engages. A small imaginary one counts as real, and any under 50 cm⁻¹ is raised to that. Estimated vibrations come from a rule of ours, which turns a gas's rigid motions into soft vibrations and is fitted to calculated ones, so their prefactors are only typical ones. On 919 calculated states, most of them outside that fit, it misses the free energy's thermal part by 12% on average (about 13-fold in a rate at 280 °C), and by far more with bulky ligands, so it's shifted to match a like calculated state where there is one. Every site is taken to cover 0.2 nm², to match the calculated one, to ignore its neighbours and to trap each molecule that strikes it while it's empty. Desorption follows from that by detailed balance. “At once” marks a constant over kT/h, about 10¹³ s⁻¹, where this theory fails and no spread is given. A reaction's rate is how fast an unreacted site is converted for good, if that were its only reaction. A product can fall back until its by-product leaves, or until a further step uses it up, which is assumed to take a second. Only the time that a site spends unreacted is counted, so a rate can exceed that step's. The rate includes the wait for a molecule, so it can't exceed the collisions, and methods that all reach that limit may still differ on the barrier. Tunnelling, other conformers and a weakly bound molecule's free gliding are left out, so the spread isn't the whole error. These are single steps on an ideal face, and not rates of growth.", "celsius": [250, 400, 550], "pressures_Pa": {"precursor": 10}}, "surfaces": {"H-terminated Si": {"is": "Si(100)-(2×1), with one H on each dimer atom", "note": "This is the flat monohydride, whereas a wafer that was last cleaned in HF is rougher and richer in H.", "slab's_band_edges_from_the_vacuum_eV": {"r²SCAN+rVV10": {"highest_filled": -5.24, "lowest_empty": -3.56}, "HSE06-D3(BJ)": {"highest_filled": -5.49, "lowest_empty": -3.37}}}, "SiOCH": {"is": "methylated amorphous SiO₂ (a model of SiOCH), with 2.8 Si–CH₃ and 1.4 OH per nm²", "note": "This is one patch of 1.5 nm² of one glass, whose sites differ from each other and from other patches'. It has strained small rings, and hollows about 5 Å deep. Its methyls are all on top, where a real low-k film also has them inside, and often pores.", "slab's_band_edges_from_the_vacuum_eV": {"r²SCAN+rVV10": {"highest_filled": -7.73, "lowest_empty": -1.43}, "HSE06-D3(BJ)": {"highest_filled": -8.57, "lowest_empty": -1.24}}}}, "precursor_on_the_clean_surfaces": {"H-terminated Si": {"cell": "1.18 nm², 80 atoms before the gas, 2×2 k-points and 510 eV", "whole_molecule": {"held_by": "no bond or hydrogen bond, going by distances", "shortest_distances_Å": {"its Si to the face's H": 2.76}, "binding_energy_eV": {"r²SCAN+rVV10": -0.46, "rev-vdW-DF2": -0.46, "optB88-vdW": -0.65, "HSE06-D3(BJ)": -0.7, "ωB97M-V": -0.64, "spread": "0.24 eV (52%)"}, "vibrations": "calculated", "desorption": {"log10_rate_constant_per_second": {"r²SCAN+rVV10": ["at once", "at once", "at once"], "rev-vdW-DF2": ["at once", "at once", "at once"], "optB88-vdW": [12.0, 13.1, "at once"], "HSE06-D3(BJ)": [11.6, 12.8, "at once"], "ωB97M-V": [12.1, "at once", "at once"]}}}, "fastest_reaction_by_r²SCAN+rVV10_at_400_C": {"equation": "Si–H* + Si₂Cl₆ → Si–Cl* + SiH(SiCl₃)Cl₂", "sort": "a swap of its Cl for the hydrogen of the face's Si–H", "lengths_at_its_top_Å": {"Si–H, parting": 1.68, "Si–Cl, forming": 2.65, "Si–H, forming": 1.59}, "barrier_eV": {"r²SCAN+rVV10": 1.5, "rev-vdW-DF2": 1.35, "optB88-vdW": 1.4, "HSE06-D3(BJ)": 1.49, "ωB97M-V": 1.7, "spread": "0.35 eV (23%)"}, "top_eV": {"r²SCAN+rVV10": 1.04, "rev-vdW-DF2": 0.89, "optB88-vdW": 0.75, "HSE06-D3(BJ)": 0.8, "ωB97M-V": 1.05, "spread": "0.30 eV (29%)"}, "reaction_energy_with_the_by_product_in_the_gas_eV": {"r²SCAN+rVV10": 0.04, "rev-vdW-DF2": -0.01, "optB88-vdW": -0.04, "HSE06-D3(BJ)": -0.03, "ωB97M-V": 0.01, "spread": "0.08 eV"}, "desorption_barrier_of_the_by_product_eV": {"r²SCAN+rVV10": 0.38, "rev-vdW-DF2": 0.37, "optB88-vdW": 0.52, "HSE06-D3(BJ)": 0.55, "ωB97M-V": 0.5, "spread": "0.18 eV (47%)"}, "vibrations": "calculated", "log10_prefactor_per_second_at_400_C": 12.7}, "log10_rate_of_the_fastest_reaction_per_site_per_second": {"r²SCAN+rVV10": [-11.4, -9.0, -7.4], "rev-vdW-DF2": [-10.0, -7.9, -6.5], "optB88-vdW": [-8.6, -6.8, -5.6], "HSE06-D3(BJ)": [-9.1, -7.2, -5.9], "ωB97M-V": [-11.5, -9.1, -7.5], "spread": [2.9, 2.3, 1.9]}, "other_reactions": [{"equation": "Si–H* + Si₂Cl₆ → Si–Si(SiCl₃)Cl₂* + HCl", "r²SCAN+rVV10": {"top_eV": 1.42, "reaction_energy_with_the_by_product_in_the_gas_eV": 0.39}}]}, "SiOCH": {"cell": "1.45 nm², 109 atoms before the gas, 1×1 k-points and 540 eV", "whole_molecule": {"held_by": "1 hydrogen bond between its Cl and the face's H", "shortest_distances_Å": {"its Cl to the face's H": 2.6}, "bader_charge_of_the_bound_molecule_e": 0.02, "binding_energy_eV": {"r²SCAN+rVV10": -0.54, "rev-vdW-DF2": -0.5, "optB88-vdW": -0.74, "HSE06-D3(BJ)": -0.71, "ωB97M-V": -0.6, "spread": "0.24 eV (44%)"}, "vibrations": "calculated", "desorption": {"log10_rate_constant_per_second": {"r²SCAN+rVV10": [12.7, "at once", "at once"], "rev-vdW-DF2": ["at once", "at once", "at once"], "optB88-vdW": [10.7, 12.1, 12.9], "HSE06-D3(BJ)": [11.0, 12.3, 13.0], "ωB97M-V": [12.2, "at once", "at once"]}}}, "fastest_reaction_by_r²SCAN+rVV10_at_400_C": {"equation": "O–H* + Si₂Cl₆ → O–Si(SiCl₃)Cl₂* + HCl", "sort": "exchange of its Cl with the face's O–H", "lengths_at_its_top_Å": {"O–H, parting": 1.04, "Si–Cl, parting": 2.5, "H–Cl, forming": 1.8, "Si–O, forming": 1.78}, "barrier_eV": {"r²SCAN+rVV10": 0.83, "rev-vdW-DF2": 0.84, "optB88-vdW": 0.89, "HSE06-D3(BJ)": 0.9, "ωB97M-V": 0.89, "spread": "0.07 eV (8%)"}, "top_eV": {"r²SCAN+rVV10": 0.29, "rev-vdW-DF2": 0.34, "optB88-vdW": 0.15, "HSE06-D3(BJ)": 0.19, "ωB97M-V": 0.29, "spread": "0.19 eV (66%)"}, "reaction_energy_with_the_by_product_in_the_gas_eV": {"r²SCAN+rVV10": -0.6, "rev-vdW-DF2": -0.55, "optB88-vdW": -0.77, "HSE06-D3(BJ)": -0.75, "ωB97M-V": -0.69, "spread": "0.22 eV (37%)"}, "desorption_barrier_of_the_by_product_eV": {"r²SCAN+rVV10": 0.15, "rev-vdW-DF2": 0.12, "optB88-vdW": 0.19, "HSE06-D3(BJ)": 0.14, "ωB97M-V": 0.16, "spread": "0.07 eV (47%)"}, "vibrations": "calculated", "log10_prefactor_per_second_at_400_C": 10.9}, "log10_rate_of_the_fastest_reaction_per_site_per_second": {"r²SCAN+rVV10": [-5.0, -4.3, -3.8], "rev-vdW-DF2": [-5.5, -4.7, -4.1], "optB88-vdW": [-3.6, -3.2, -2.9], "HSE06-D3(BJ)": [-4.0, -3.5, -3.2], "ωB97M-V": [-5.0, -4.3, -3.8], "spread": [1.9, 1.5, 1.2]}, "other_reactions": [{"equation": "O–H* + Si₂Cl₆ → O–SiCl₃* + SiHCl₃", "r²SCAN+rVV10": {"top_eV": 1.06, "reaction_energy_with_the_by_product_in_the_gas_eV": -1.46}}]}}, "comparison": {"about": "These are calculated steps on ideal slabs, and no forecast of whether or where a film grows, even where the methods agree. A rule that we built on such steps called 22 of 50 published cases of selective deposition rightly (44%), where always saying “no selectivity” gets 25. What follows comes from the same states as the rates above. The precursor's uptake is how often an empty site gains it for at least a second. Where the bound molecule stays that long, every collision is assumed to count, less any that a calculated saddle before that state turns back. Otherwise it's the collisions times the chance of its likeliest reaction that leaves its central atom there. It has a range where a product can fall back or carry that atom off, or where the whole molecule, if it ignored its neighbours, would fill most sites but leaves within a second, as the further step that uses that state up takes a second or no time. Where r²SCAN+rVV10 has a by-product leave within that second, its calculated exit is the further step, and gives no range.", "log10_of_the_precursor's_uptake_on_H-terminated Si_over_that_on_SiOCH": {"r²SCAN+rVV10": ["-9.5 to -6.4", "-7.1 to -4.7", "-5.6 to -3.6"], "rev-vdW-DF2": ["-7.6 to -4.5", "-5.6 to -3.2", "-4.4 to -2.4"], "optB88-vdW": ["-8.2 to -4.9", "-6.1 to -3.5", "-4.7 to -2.6"], "HSE06-D3(BJ)": ["-8.2 to -5.1", "-6.1 to -3.7", "-4.7 to -2.7"], "ωB97M-V": ["-9.9 to -6.5", "-7.4 to -4.8", "-5.8 to -3.7"], "spread": [2.3, 1.8, 1.4]}, "at_400_C": "By r²SCAN+rVV10, on H-terminated Si the precursor is taken up by reacting (Si–H* + Si₂Cl₆ → Si–Si(SiCl₃)Cl₂* + HCl), at under 10^-10 s⁻¹, or at about 10^-9 s⁻¹ if the product of another path (Si–H* + Si₂Cl₆ → Si–Cl* + SiH(SiCl₃)Cl₂), which can fall back or desorb, is used up at once. On H-terminated Si every H is taken to stay, but some may leave as H₂ at this temperature, and the uptake at the freed atoms, which is left out, could be far faster and so overturn any lead of the other face's. On SiOCH the precursor is taken up by reacting (O–H* + Si₂Cl₆ → O–Si(SiCl₃)Cl₂* + HCl), at about 10^-4 s⁻¹. Its calculated uptake is at least tenfold faster on SiOCH by all 5 methods. It's under 10^-4 s⁻¹ on both by r²SCAN+rVV10, rev-vdW-DF2 and ωB97M-V."}, "run_times": {"about": "Measured hours of all the calculations that this pair draws on, most of which other records share. A card is a GPU.", "programs": ["dft", "dft", "PET-MAD-S 1.6.0", "simple-dftd3 1.7"], "r²SCAN+rVV10": {"core_hours": 98.92}, "rev-vdW-DF2": {"core_hours": 6.86}, "optB88-vdW": {"core_hours": 8.02}, "HSE06-D3(BJ)": {"core_hours": 42.28, "card_hours": 0.01}, "ωB97M-V": {"core_hours": 130.68, "card_hours": 0.02}, "searches, and other runs": {"core_hours": 123.25, "card_hours": 0.16}}}